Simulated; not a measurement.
{"formula": "CdTe", "space_group": "F-43m", "property": "point defect", "of": {"defect": "Cd vacancy"}, "method": {"name": "HSE06 supercell at one k-point, with the atoms relaxed from where r²SCAN+rVV10 left them after a search in PBEsol, and corrected for its size, with r²SCAN+rVV10's changes of energy in a larger supercell of 128 atoms", "program": "VASP 6.6.1, with our DFT code for the band gap and the permittivities, and pydefect 0.10.1 for the correction", "known_error": "This sort of defect wasn't checked systematically, but donors' levels deeper than 0.1 eV were 0.3 eV from measured ones on average, and anion vacancies' 0.5 eV; it binds localised holes less deeply than our study in r²SCAN, by up to 2 eV in the widest gaps; those tests had no larger supercell and no relaxation in the hybrid."}, "notes": ["Charges from +2 to −2 were calculated, in a supercell of 54 atoms whose images lie 13.8 Å apart. There, at one mean-value k-point, away from Γ, VASP relaxed 21 defect structures with PBEsol, and then, with r²SCAN+rVV10, the best at each charge that the defect held. A relaxation stops, often at its first step in the second functional, once it is predicted to gain under 4 meV more in the first or 8 meV in the second, and that gain is counted. One that runs out of steps may have up to 50 meV left. The size correction (after Kumagai and Oba) uses a static permittivity of 10.5.", "At a charge of 0 or above, the vacancy's holes can bond the anions around it in many ways. So further starting structures brought those anions together, or moved one towards the empty site. The most promising new structures, if any, were also relaxed in r²SCAN+rVV10, and count where it finds them clearly lower. A still lower one isn't ruled out.", "The remaining notes are on the crystal's structure and ground state.", "Without spin–orbit coupling, a narrow gap in r²SCAN+rVV10 of a compound of Sb, Te, Hg or Tl can be too wide as well as too narrow.", "With spin–orbit coupling a gap in r²SCAN+rVV10 is usually too narrow, so it needn't be nearer the real one than the gap without."], "caution": "Some of these results are doubtful; see the notes after them.", "values": {"host_band_gap_eV": 1.57, "stable_charges": null, "transition_levels": [{"charges": "+2/0", "above_valence_band_eV": null, "below_conduction_band_eV": null}, {"charges": "0/-2", "above_valence_band_eV": null, "below_conduction_band_eV": null}]}, "structure": {"cell": {"a": 6.52}, "sites": [["Cd", "4a", 0, 0, 0], ["Te", "4c", 0.25, 0.25, 0.25]], "relaxed_in": "r²SCAN+rVV10", "starting_structure": "a measured one from the Crystallography Open Database"}, "ground_state": {"method": "r²SCAN+rVV10", "program": "our DFT code", "energy_above_hull_meV_per_atom": 0, "magnetic_order": "none"}, "notes_on_the_results": {"notes": ["VASP then relaxed the perfect cell and five of the defect's structures in HSE06, on the same lattice but without dispersion forces. The perfect cell's atoms hardly moved. The valence-band top is the perfect cell's highest level, moved by r²SCAN's step from its k-point to the true top, and the gap of 1.6 eV is HSE06's by our DFT code. These values leave out spin–orbit coupling, which narrows the ground state's gap by 0.26 eV.", "A carrier that is widely spread in r²SCAN isn't shown to be localised in the hybrid. In so small a cell its exchange with itself and the size correction then make its level too deep, so that isn't settled. In our tests such acceptors came out 0.15 to 0.35 eV deeper than measured.", "The study in r²SCAN doesn't give +2 as a stable charge. In the hybrid, our test of the orbitals doesn't show the last carriers there to be the band's own. They may still lie largely on the host's atoms, so that charge is less sure.", "With r²SCAN+rVV10, VASP also relaxed the states that are stable or nearly so in a larger supercell, of 128 atoms whose images lie 18.4 Å apart, and corrected them likewise. That changed their energies by +0.19 eV at +2, +0.31 eV at +1, +0.09 eV at −1 and −0.03 eV at −2. HSE06 wasn't run in that cell, and its energies at those charges are given the same changes. A still larger cell might move a level by up to as much again, either way.", "As the Fermi level rises through the gap, the defect's charge seems to go from +2 to 0, then −2. (+2/0) isn't settled, and came out 0.38 eV above the valence-band top and 1.19 eV below the conduction-band bottom. It takes more than one electron at once (negative U), and there the charge +1 lies 0.72 eV higher. (0/−2) isn't settled, and came out 0.45 eV above the valence-band top and 1.12 eV below the conduction-band bottom. It takes more than one electron at once, but there the charge −1 lies 0.01 eV higher, so near that a negative U isn't shown.", "Counting from the valence-band top, the study from r²SCAN+rVV10's energies, in the same gap, has (+2/−1) unsettled at 0.11 eV; (−1/−2) at 0.63 eV. That study's energy at a charge of −1 isn't plain r²SCAN's, whose self-interaction tends to spread a carrier. The trapped hole's energy is taken from its orbital, as calculated in the same structure without that carrier. Not all of that study's levels are settled.", "At a charge of −2, its 4 nearest Te (at first 2.82 Å away) move about 0.3 Å inwards. At a charge of 0, one Te atom nearby moves 1.0 Å towards the site, and then has 1 Te at 2.77 Å and 2 Cd at 2.89 Å, while one other Te atom moves 0.8 Å towards the site. At a charge of +2, one Te atom nearby moves 3.5 Å, into the empty site, and then has 3 Te at 2.86 to 2.93 Å.", "The defect's own relaxation in HSE06 gained 0.02 eV at +2, 0.02 eV at +1, 0.02 eV at 0, 0.02 eV at −1 and 0.00 eV at −2. With self-interaction taken out, the study in r²SCAN traps a hole 0.63 eV from the valence-band top, at a charge of −1. Methods can differ by half an eV or more on such a carrier, even on one structure.", "The following capture's numbers are only for information, and aren't settled, since one of its two states isn't counted as stable. At a charge of 0 the defect can capture an electron from the conduction-band bottom, which frees 1.11 eV. The atoms then move, by 17.9 amu^½ Å in mass-weighted distance, and give 1.36 eV to phonons, which is more than that, so it gives off no light. Of that relaxation, 0.06 eV is the correction for the cell's size, mostly for the ions' polarisation beyond it. The motion and its forces are only those within the cell. By the forces that set off that motion, the phonons' mean energy is 10 meV, and so the Huang–Rhys factor is 141. The two states' parabolas cross 0.01 eV up, which is the classical barrier to capture without light. Any error in HSE06's gap passes into these energies. This capture is at the level (0/−1), 0.46 eV above the valence-band top and 1.11 eV below the conduction-band bottom. That isn't among the levels above, since the state at a charge of −1 misses being stable by 0.01 eV where it comes nearest. In that state, with one unpaired electron and 46% of the atoms' spin on one Te, its 4 nearest Te (at first 2.82 Å away) move by up to 0.1 Å outwards and 0.4 Å inwards.", "At a charge of +2 it has in effect become Te on Cd's site beside a vacancy of Te. No barrier to that change was calculated, so a plain vacancy may persist, with other levels. Only the nearest neighbours are listed, so longer bonds may be left out."]}, "run_times": {"this_property": ["Our DFT code, r²SCAN single point, 2 runs (2 atoms): 2 s (5×5×5 k-mesh) and 3 s (8×8×8 k-mesh) on 4 vCPUs (Intel Xeon 6975P-C).", "Our DFT code, r²SCAN single point with band energies, 3 runs (2 atoms): from 3 s (7×7×7 k-mesh, bands at 4 k-points) to 5 s (5×5×5 k-mesh, bands at 2 k-points) on 4 vCPUs, summing to 12 s.", "Our DFT code, HSE06 single point (2 atoms, 6×6×6 k-mesh): 4 s on 16 vCPUs (AMD EPYC).", "Our DFT code, r²SCAN DFPT Γ-point phonons, permittivity and Born charges with their ground state (2 atoms, 7×7×7 k-mesh, 10×10×10 k-mesh for the density and further k-points of its own for the field's response): 36 s on 4 vCPUs (AMD EPYC).", "pydefect, finite-size charge corrections, 33 runs: 2 to 3 s each on 4 vCPUs, summing to 72 s.", "Its runs, timed or not, include those on the perfect crystal, and the semilocal search for the defect's structures."]}}